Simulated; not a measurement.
{"formula": "SrAu3Ga4", "space_group": "P4/mmm", "property": "surface energy and work function", "of": {"face": "(0 0 1)", "termination": "half a plane of Sr, with Au at 1.39 Å beneath it as cut"}, "method": {"name": "r²SCAN on a slab", "program": "dft", "known_error": "In our r²SCAN tests, work functions were 0.2 eV too low on average and up to 0.7 (37 faces of 16 crystals), and five elements' mean surface energies within 21% of measurement; compounds' are untested."}, "notes": ["The surface stress is rough: in our test on one face of a metal, it went from 0.8 to 1.9 N/m with the mesh and the thickness.", "The cut leaves half of one plane on each side, and a face that ends in a whole plane can have very different values.", "The cut breaks 20.7 Sr–Au (3.40 Å), 20.7 Sr–Ga (3.57 Å) and 5.2 Au–Au (2.78 Å) bonds per nm², for the two new faces together.", "The slab is bare and stoichiometric. A learned potential (PET-OMat) chose its cut and starting positions, from which r²SCAN relaxed it. A reconstruction may have been missed, and no other thickness was tried.", "The values leave out spin–orbit coupling."], "structure": {"cell": {"a": 4.391, "c": 8.569}, "sites": [["Sr", "1a", 0, 0, 0], ["Au", "1b", 0, 0, 0.5], ["Au", "2h", 0.5, 0.5, 0.1623], ["Ga", "4i", 0, 0.5, 0.3289]], "relaxed_in": "r²SCAN", "starting_structure": "a calculated one from the Materials Project", "slab": {"atoms": 32, "thickness_A": 17.1, "surface_cell": {"a": 6.21, "b": 6.21, "gamma": 90.0}}}, "values": {"surface_energy_J_per_m2": 1.02, "work_function_eV": 2.13, "tensile_surface_stress_averaged_over_directions_N_per_m": -1.2, "outer_atoms_move_out_from_slab_middle_A": {"Sr": -0.52}}, "ground_state": {"method": "r²SCAN", "program": "dft", "energy_above_hull_meV_per_atom": 2, "magnetic_order": "none"}, "notes_on_the_results": {"notes": ["Another cut of this face gives 1.03 J/m², as the mean of its two sides."]}, "run_times": {"this_property": ["The learned potential PET-OMat, first guess at the structure, which DFT may not use (8 atoms): 8 s on 4 vCPUs (Intel Xeon).", "The learned potential PET-OMat, screening and relaxations of candidate slabs, 3 runs (at most 112 atoms): from 30 s (1 face) to 4.2 min (12 faces) on 16 vCPUs, summing to 5.2 min.", "r²SCAN relaxation in a fixed cell (32 atoms, 27 k-points, cell with vacuum, 4 steps): 3.1 min on 4 vCPUs (Intel Xeon 6975P-C).", "r²SCAN relaxation in a fixed cell, 3 runs (cell with vacuum): from 20 s (16 atoms, 81 k-points, 4 steps) to 39 s (24 atoms, 45 k-points, 5 steps) on 16 vCPUs (AMD EPYC), summing to 88 s.", "r²SCAN single point, 4 runs: from 35 s (8 atoms, 1,352 k-points) to 2.5 min (32 atoms, 65 k-points, cell with vacuum) on 4 vCPUs, summing to 5.3 min.", "r²SCAN single point, 4 runs: from 12 s (16 atoms, 648 k-points) to 42 s (24 atoms, 91 k-points, cell with vacuum) on 16 vCPUs (AMD EPYC), summing to 1.7 min.", "Together these used 2.8 vCPU-hours.", "These runs were for 4 cuts of its faces together."]}}